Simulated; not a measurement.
{"material": "amorphous SiO₂/largely crystalline HfO₂ with an oxide layer of 75% Y and 25% Ta", "family": "dipole layers between amorphous silica and largely crystalline hafnia", "design": {"dopant": "Y", "codopant": "Ta", "share": 25}, "added_cations_1e14_per_cm2": {"Ta": 1.81, "Y": 5.44}, "method": "Learned potentials made this structure. NEP89 quenched the two films, and PET-MAD relaxed them, and then, with every mass set to 25 u, melted the middle of the stack at 5000 K, held it at 3200 K for 4.5 ps, cooled it to 1400 K in 9 ps and then to 100 K, and relaxed it. r²SCAN at 500 eV (PAW, Γ point, dipole correction) then relaxed it for up to 12 steps, towards 0.12 eV/Å. Atoms tagged 0 stayed where the potentials put them, and those tagged 2 moved as one body. The undoped stacks' and crystalline oxides' values were calculated beforehand in the DFT code, with the same PAW files. A threshold shift is the vacuum step of a blank, which is the same stack with a layer of HfO₂, less this stack's.", "check_against_measurements": "This method missed its check: for six elements, differences between mean shifts were 0.32 V off, where 0.25 was allowed and predicting no change gives 0.44. That supports a large change's direction, and not its size. The other quantities are unchecked. Measured with Y alone, in other stacks: −0.14 V for 0.1 nm of its oxide, and −0.22 V for 0.7 nm (Zheng et al., IEEE Transactions on Electron Devices, 2022).", "limits": "There is no silicon channel, gate metal or fixed charge, and the layer was put at the interface by hand. The potentials have no explicit long-range electrostatics. PET-MAD's energies favour large dipoles more than r²SCAN's do, so it probably exaggerates differences between layers. The slab's free faces can set its gap. The melt's height is fixed by an assumed volume for each oxide, which the added thickness mostly repeats.", "note": "This is one small glass. Its step scatters from glass to glass by 0.6 to 1.2 V, depending on the layer, so only the mean of many is a prediction. A state's shares are as the DFT code divides it among the atoms, and another division would give other shares.", "zero_of_the_shifts": "The blank only adds HfO₂ to HfO₂, which should shift nothing, yet its vacuum step lies 0.26 ± 0.05 V from that of the stack with no layer, for an unknown cause. So the zero of these shifts is unsure by about that much, and those from the blank were mostly more negative than the measured ones. This layer's mean shift is negative from the blank and positive from the stack with no layer, so the calculation doesn't show which way it moves a threshold.", "threshold_shift_of_all_cells_V": {"mean": -0.205, "standard_error": 0.072, "cells": 128, "mean_from_the_stack_with_no_layer": 0.06}, "r2SCAN": {"vacuum_step_hafnia_less_silica_eV": -0.881, "slab_gap_eV": 3.823, "highest_filled_state_shares": {"O": 0.95, "Si": 0.0, "Hf": 0.04, "Y": 0.01, "Ta": 0.0}, "lowest_empty_state_shares": {"O": 0.38, "Si": 0.01, "Hf": 0.59, "Y": 0.01, "Ta": 0.01}, "threshold_shift_V": -0.173, "largest_force_left_eV_per_angstrom": 0.061, "dopants": {"Ta": {"effective_coordination_number": 4.53, "oxygen_bond_angstrom": 1.91, "share_of_its_oxygens_on_Si": 0.3, "share_of_its_oxygens_on_Hf": 0.7}, "Y": {"effective_coordination_number": 4.56, "oxygen_bond_angstrom": 2.242, "share_of_its_oxygens_on_Si": 0.56, "share_of_its_oxygens_on_Hf": 0.52}}, "Si_O_Si_bridges": 39, "oxygens_on_one_Si": 18, "O_O_bonds": 0}, "structure_from_the_learned_potentials": {"cell_angstrom": [10.5, 10.5, 29.0], "elements": "O Si O O O Si Si Si Si O O Si O O Si O O Si O O O Si O O O O O Si Si Si O O O O O Si O Si O Si O O O Si Si O O O Si Si O O Si O Si O O O O O O Si O O Si O O O O O O Si Hf O O Hf O Hf O Hf O O Hf O Hf O O O O O Hf Hf Hf O O Hf O O O Hf O Hf O Hf O O O O Hf Hf Hf Hf O Hf O O O Hf O O O O O Hf O Hf O O O O Hf O O O O Hf O O O O O Hf O O O O Y Ta O O Y Ta Y O Y O O Y Y O O O O O O O", "tags": "0001011010000111101011011110001101000101110000011001111010000110010101112222112111222211111122212211222211112211122221122121221111122111212222111111111111111111111111", "positions_angstrom": [[9.705, 2.914, 5.084], [5.353, 4.503, 6.495], [2.316, 9.972, 5.608], [5.152, 1.784, 16.08], [0.91, 6.389, 7.424], [10.014, 7.912, 18.256], [4.78, 10.073, 11.472], [0.956, 6.766, 5.825], [0.746, 2.634, 16.999], [6.154, 0.969, 7.69], [7.594, 1.298, 5.522], [10.492, 2.656, 8.234], [0.578, 3.699, 7.138], [7.649, 9.129, 9.453], [3.555, 2.247, 12.762], [1.758, 7.437, 9.815], [1.98, 10.048, 10.005], [9.18, 1.547, 5.86], [5.288, 10.208, 9.938], [6.654, 5.392, 6.115], [2.798, 0.308, 16.796], [2.077, 8.665, 10.825], [1.204, 1.643, 8.612], [2.724, 3.301, 11.778], [9.152, 9.504, 12.805], [4.409, 1.093, 11.904], [4.388, 9.478, 15.267], [7.882, 5.614, 7.121], [3.874, 9.891, 6.145], [2.011, 6.292, 8.61], [6.467, 6.719, 10.131], [4.809, 4.151, 10.617], [5.508, 2.968, 5.978], [2.374, 4.98, 9.585], [10.183, 0.298, 5.511], [0.75, 9.684, 6.074], [4.953, 0.424, 5.442], [7.712, 7.586, 9.332], [9.308, 1.839, 7.459], [3.263, 4.67, 11.004], [5.981, 9.339, 12.239], [4.624, 3.173, 13.598], [0.666, 5.363, 5.002], [6.073, 1.426, 6.124], [3.725, 6.947, 6.307], [9.153, 5.271, 6.276], [5.13, 4.514, 8.116], [6.919, 5.988, 12.625], [7.577, 6.03, 11.171], [10.303, 4.247, 5.817], [4.221, 5.457, 5.85], [9.656, 3.23, 9.515], [0.766, 0.118, 9.077], [6.778, 2.708, 9.694], [5.259, 3.357, 9.288], [3.804, 10.355, 7.709], [7.976, 4.431, 11.04], [2.442, 7.147, 5.371], [4.506, 8.368, 6.07], [0.769, 9.697, 7.707], [0.193, 8.203, 5.608], [0.048, 8.9, 13.328], [3.611, 8.862, 11.518], [7.91, 7.113, 7.771], [4.909, 0.551, 8.659], [9.937, 0.192, 9.951], [7.689, 4.542, 8.342], [4.35, 2.046, 9.065], [3.37, 6.848, 7.904], [1.132, 8.669, 12.137], [8.791, 6.877, 10.452], [8.108, 3.662, 9.6], [0.809, 6.623, 23.56], [0.8, 2.621, 21.991], [0.809, 5.146, 22.176], [4.307, 1.369, 23.572], [7.845, 9.248, 15.23], [2.166, 10.221, 18.628], [2.558, 5.472, 23.992], [0.7, 2.473, 19.849], [2.035, 2.905, 16.129], [9.129, 1.563, 19.61], [6.056, 4.032, 22.466], [6.059, 0.221, 23.998], [0.805, 1.366, 23.571], [7.805, 10.399, 22.177], [0.582, 3.828, 18.191], [2.216, 3.896, 20.364], [2.738, 9.103, 20.338], [6.051, 6.662, 19.561], [5.15, 0.083, 16.894], [4.825, 5.115, 18.999], [7.807, 6.622, 23.562], [4.303, 7.87, 21.984], [0.807, 10.401, 22.17], [7.856, 3.171, 19.783], [2.556, 2.663, 23.946], [7.802, 2.622, 21.986], [2.692, 5.812, 15.515], [2.504, 10.256, 14.988], [6.059, 7.912, 23.939], [7.806, 1.37, 23.57], [4.308, 10.397, 22.183], [2.557, 4.03, 22.47], [9.674, 3.993, 20.397], [4.235, 3.215, 18.438], [0.869, 1.377, 18.081], [5.624, 7.19, 14.867], [6.056, 9.284, 22.467], [9.556, 9.287, 22.456], [8.673, 4.216, 16.193], [3.968, 7.471, 16.188], [0.456, 10.094, 14.411], [4.307, 6.617, 23.567], [2.55, 7.915, 23.937], [9.549, 2.666, 23.948], [7.802, 7.872, 21.977], [7.719, 0.101, 19.367], [5.744, 8.288, 17.264], [9.558, 5.477, 23.99], [4.306, 5.146, 22.177], [6.438, 1.533, 19.941], [9.557, 7.917, 23.927], [4.37, 8.198, 19.641], [4.303, 2.618, 21.987], [2.555, 9.283, 22.462], [10.425, 4.978, 15.379], [9.757, 6.836, 19.52], [3.301, 8.38, 17.903], [6.284, 9.116, 20.223], [7.819, 7.558, 19.956], [9.558, 0.222, 23.988], [6.057, 5.47, 23.99], [8.974, 9.237, 20.267], [4.4, 0.141, 18.838], [4.392, 1.925, 19.907], [2.552, 0.22, 23.991], [9.844, 2.402, 16.163], [7.806, 5.149, 22.174], [0.809, 7.871, 21.973], [6.054, 2.663, 23.941], [9.555, 4.034, 22.471], [6.002, 4.0, 20.345], [2.407, 1.268, 20.041], [7.84, 1.489, 12.758], [7.08, 0.201, 17.545], [4.011, 3.585, 15.988], [7.109, 7.774, 16.032], [4.724, 5.596, 17.087], [8.058, 6.184, 16.067], [1.167, 5.631, 19.658], [0.937, 6.52, 15.466], [8.164, 10.39, 11.105], [2.196, 8.217, 15.32], [6.743, 3.369, 12.935], [3.525, 5.956, 11.925], [7.57, 3.444, 14.837], [8.783, 0.634, 14.538], [5.119, 7.279, 12.652], [0.458, 9.177, 18.428], [8.412, 8.169, 17.908], [2.67, 1.314, 13.727], [7.814, 3.936, 17.992], [0.392, 6.917, 17.261], [10.455, 7.467, 14.109], [3.356, 6.318, 19.596]]}, "structure_after_r2SCAN": {"cell_angstrom": [10.5, 10.5, 29.0], "elements": "O Si O O O Si Si Si Si O O Si O O Si O O Si O O O Si O O O O O Si Si Si O O O O O Si O Si O Si O O O Si Si O O O Si Si O O Si O Si O O O O O O Si O O Si O O O O O O Si Hf O O Hf O Hf O Hf O O Hf O Hf O O O O O Hf Hf Hf O O Hf O O O Hf O Hf O Hf O O O O Hf Hf Hf Hf O Hf O O O Hf O O O O O Hf O Hf O O O O Hf O O O O Hf O O O O O Hf O O O O Y Ta O O Y Ta Y O Y O O Y Y O O O O O O O", "tags": "0001011010000111101011011110001101000101110000011001111010000110010101112222112111222211111122212211222211112211122221122121221111122111212222111111111111111111111111", "positions_angstrom": [[9.705, 2.914, 5.084], [5.353, 4.503, 6.495], [2.316, 9.972, 5.608], [4.576, 1.686, 15.802], [0.91, 6.389, 7.424], [9.386, 7.827, 17.88], [4.648, 10.065, 11.474], [0.956, 6.766, 5.825], [0.168, 2.538, 16.553], [6.154, 0.969, 7.69], [7.594, 1.298, 5.522], [10.492, 2.656, 8.234], [0.578, 3.699, 7.138], [7.477, 9.119, 9.322], [3.197, 2.166, 12.571], [1.7, 7.412, 9.806], [1.868, 10.057, 10.006], [9.18, 1.547, 5.86], [5.259, 10.247, 9.967], [6.654, 5.392, 6.115], [2.226, 0.223, 16.386], [1.938, 8.666, 10.801], [1.204, 1.643, 8.612], [2.479, 3.206, 11.502], [8.813, 9.439, 12.423], [4.267, 1.097, 11.851], [3.871, 9.37, 14.887], [7.882, 5.614, 7.121], [3.874, 9.891, 6.145], [2.011, 6.292, 8.61], [6.408, 6.69, 10.09], [4.73, 4.089, 10.625], [5.508, 2.968, 5.978], [2.332, 4.931, 9.471], [10.183, 0.298, 5.511], [0.75, 9.684, 6.074], [4.953, 0.424, 5.442], [7.638, 7.581, 9.313], [9.308, 1.839, 7.459], [3.125, 4.596, 10.911], [5.811, 9.302, 12.231], [4.151, 3.142, 13.459], [0.666, 5.363, 5.002], [6.073, 1.426, 6.124], [3.725, 6.947, 6.307], [9.153, 5.271, 6.276], [5.13, 4.514, 8.116], [6.795, 6.001, 12.574], [7.53, 6.047, 11.17], [10.303, 4.247, 5.817], [4.221, 5.457, 5.85], [9.647, 3.242, 9.509], [0.701, 0.136, 9.047], [6.754, 2.724, 9.7], [5.233, 3.352, 9.271], [3.804, 10.355, 7.709], [7.939, 4.457, 11.025], [2.442, 7.147, 5.371], [4.506, 8.368, 6.07], [0.769, 9.697, 7.707], [0.193, 8.203, 5.608], [-0.366, 8.814, 13.066], [3.464, 8.864, 11.463], [7.91, 7.113, 7.771], [4.909, 0.551, 8.659], [9.82, 0.241, 9.816], [7.689, 4.542, 8.342], [4.333, 2.047, 9.026], [3.37, 6.848, 7.904], [0.944, 8.69, 12.079], [8.719, 6.927, 10.451], [8.102, 3.682, 9.608], [0.151, 6.626, 23.124], [0.142, 2.624, 21.556], [0.15, 5.149, 21.74], [3.648, 1.372, 23.136], [7.377, 9.102, 14.868], [1.523, 10.162, 18.199], [1.9, 5.475, 23.556], [0.046, 2.423, 19.413], [1.478, 2.805, 15.715], [8.518, 1.557, 19.219], [5.398, 4.035, 22.03], [5.4, 0.224, 23.562], [0.147, 1.369, 23.135], [7.146, 10.402, 21.741], [-0.075, 3.735, 17.722], [1.576, 3.884, 19.923], [2.067, 9.097, 19.921], [5.33, 6.631, 19.253], [4.562, -0.035, 16.543], [4.059, 5.086, 18.739], [7.149, 6.625, 23.126], [3.645, 7.873, 21.548], [0.148, 10.404, 21.734], [7.215, 3.16, 19.372], [1.897, 2.666, 23.51], [7.144, 2.625, 21.55], [2.135, 5.686, 15.242], [1.997, 10.121, 14.597], [5.401, 7.915, 23.504], [7.148, 1.374, 23.134], [3.65, 10.4, 21.747], [1.898, 4.034, 22.034], [9.044, 3.998, 19.958], [3.58, 3.169, 18.096], [0.243, 1.295, 17.647], [5.11, 7.047, 14.602], [5.398, 9.287, 22.032], [8.898, 9.29, 22.02], [8.15, 4.157, 15.829], [3.424, 7.36, 15.844], [-0.075, 9.988, 14.207], [3.649, 6.62, 23.131], [1.892, 7.918, 23.501], [8.891, 2.67, 23.512], [7.144, 7.875, 21.541], [7.106, 0.099, 18.991], [5.178, 8.214, 16.923], [8.9, 5.48, 23.554], [3.648, 5.149, 21.741], [5.8, 1.526, 19.51], [8.899, 7.92, 23.491], [3.711, 8.188, 19.253], [3.645, 2.621, 21.551], [1.897, 9.286, 22.026], [9.902, 4.876, 14.958], [9.076, 6.814, 19.17], [2.715, 8.357, 17.493], [5.646, 9.11, 19.808], [7.112, 7.54, 19.547], [8.9, 0.226, 23.552], [5.399, 5.474, 23.554], [8.334, 9.211, 19.847], [3.763, 0.065, 18.473], [3.736, 1.841, 19.512], [1.894, 0.223, 23.555], [9.278, 2.283, 15.699], [7.148, 5.152, 21.738], [0.151, 7.874, 21.537], [5.396, 2.666, 23.505], [8.897, 4.037, 22.035], [5.388, 4.007, 19.936], [1.747, 1.232, 19.622], [7.497, 1.475, 12.532], [6.517, 0.108, 17.158], [3.475, 3.518, 15.719], [6.609, 7.697, 15.739], [4.107, 5.55, 16.842], [7.56, 6.112, 15.732], [0.448, 5.579, 19.239], [0.399, 6.406, 15.138], [7.95, 10.529, 10.826], [1.662, 8.09, 14.969], [6.275, 3.262, 12.639], [3.338, 5.876, 11.828], [6.947, 3.448, 14.559], [8.328, 0.53, 14.304], [4.972, 7.22, 12.435], [-0.18, 9.104, 17.98], [7.79, 8.078, 17.51], [2.201, 1.173, 13.328], [7.253, 3.886, 17.589], [-0.215, 6.778, 16.946], [9.949, 7.346, 13.736], [2.602, 6.347, 19.224]]}, "run_times": ["melt and quench of 2 cells with the learned potential PET-MAD, 64 runs (166 atoms): 3,038 to 5,411 s each on 4 vCPUs (AMD EPYC).", "r²SCAN relaxation, 128 runs (166 atoms): 117 to 782 s each on 16 vCPUs (AMD EPYC, Intel Xeon).", "HSE06 single point, 4 runs (166 atoms): 373 to 841 s each on 16 vCPUs (AMD EPYC, Intel Xeon)."]}